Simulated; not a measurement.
{"formula": "MnNiGe", "space_group": "P6_3/mmc", "property": "orbital make-up of the electronic states", "method": {"name": "r²SCAN, with Löwdin's projections of the states", "program": "our DFT code", "known_error": "In our tests on 61 crystals, our DFT code and VASP agreed within 0.05 eV on a centre and 1 point on a share nine times in ten, but another choice of orbitals often changes a share by 10 to 60% of itself, and typically moves a centre by 0.1 eV, or by 0.3 for an early metal's d and 0.7 for a metal's p."}, "notes": ["Our DFT code projects the states on free atoms' orbitals, made orthogonal by Löwdin's method, and our own script averages over energy, so counts and shares are approximate.", "A shell's centre is the mean energy of the middle 80% of its filled states, over all its element's atoms, and its marks are the means around their 10% and 90% points. Its count includes its share of the bonds, so a formally empty shell has one too.", "Energies are from the Fermi level, and states are counted down to −12 eV, or −17 for Ge 4s and Ge 4p. A shell may have gaps between its marks, so its centre is a mean and needn't be a level. Weight in a distant band can pull a mark far out, and the centre too.", "Densities of states are of both spins, and are converged to about 5%, except beside narrow peaks and in dips. Those at the Fermi level are averaged over about 0.1 eV, so beside a steep edge they take in its tail.", "The rest of the states lies in shells that aren't named, such as most elements' outer s, or in no orbital, as between the atoms. Most metals' empty p shells aren't projected on, so their neighbours' counts and shares take in part of that weight.", "The remaining notes are on the crystal's structure and ground state.", "A non-collinear magnetic order, of which none was calculated, may be lower.", "r²SCAN can give a metal moments that are too large, or that the real one lacks, and can choose the wrong order.", "r²SCAN's large moments on Mn made several metals' volumes over 5% too large in our tests."], "caution": "The crystal's structure or ground state is in some doubt; see the notes after the results.", "structure": {"cell": {"a": 4.066, "c": 5.476}, "sites": [["Mn", "2a", 0, 0, 0], ["Ni", "2c", "1/3", "2/3", 0.25], ["Ge", "2d", "1/3", "2/3", 0.75]], "relaxed_in": "r²SCAN", "starting_structure": "a calculated one from the Materials Project"}, "values": {"filled_shells": {"Mn 3d": {"electrons_per_atom": 5.6, "centre_eV": -3.24, "lower_mark_eV": -5.1, "upper_mark_eV": -1.3}, "Ni 3d": {"electrons_per_atom": 8.9, "centre_eV": -2.38, "lower_mark_eV": -4.2, "upper_mark_eV": -1.2}, "Ge 4s": {"electrons_per_atom": 1.5, "centre_eV": -9.91, "lower_mark_eV": -11.5, "upper_mark_eV": -5.0}, "Ge 4p": {"electrons_per_atom": 3.3, "centre_eV": -4.37, "lower_mark_eV": -6.9, "upper_mark_eV": -1.2}}, "states_at_the_fermi_level_per_eV_per_atom": 0.31, "mean_states_per_eV_per_atom_in_ranges_from_the_fermi_level": {"−1.5 to 0 eV": 0.55, "−0.3 to 0 eV": 0.34, "0 to 0.3 eV": 0.37, "0 to 1.5 eV": 0.58}, "shares_at_the_fermi_level_percent": {"Ni 3d": 37, "Mn 3d": 31, "Ge 4p": 22, "Ge 4s": 3, "the rest": 7}, "states_at_the_fermi_level_per_eV_per_atom_of_its_element": {"Mn 3d": 0.28, "Ni 3d": 0.34, "Ge 4s": 0.027, "Ge 4p": 0.2}}, "ground_state": {"method": "r²SCAN", "program": "our DFT code", "energy_above_hull_meV_per_atom": 39, "magnetic_order": "antiferromagnetic"}, "notes_on_the_results": {"notes": ["Within 1.5 eV of the Fermi level the density of states, per eV and atom and averaged over about 0.1 eV, is highest (1.14) at the lower end of that range. Within 1.5 eV of the Fermi level it is lowest (0.30) at +0.05 eV.", "The remaining notes are on the crystal's structure and ground state.", "The crystal lies 39 meV per atom above another structure of this formula, one from our own calculations in space group P-62m.", "In its magnetic order, a distortion strains the crystal by up to 0.6% and shifts atoms by up to 0.02 Å, which is averaged out in the structure that is given."]}, "run_times": {"this_property": ["Our DFT code, r²SCAN single point with density of states (12 atoms, 315 k-points, 1,920-point k-mesh for the density of states, spin-polarised): 53 s on 16 vCPUs (AMD EPYC)."]}}